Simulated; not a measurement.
{"formula": "Sr2Pd6InGe", "space_group": "C2/m", "property": "orbital make-up of the electronic states", "method": {"name": "r²SCAN, with Löwdin's projections of the states", "program": "our DFT code", "known_error": "In our tests on 61 crystals, our DFT code and VASP agreed within 0.05 eV on a centre and 1 point on a share nine times in ten, but another choice of orbitals often changes a share by 10 to 60% of itself, and typically moves a centre by 0.1 eV, or by 0.3 for an early metal's d and 0.7 for a metal's p."}, "notes": ["Our DFT code projects the states on free atoms' orbitals, made orthogonal by Löwdin's method, and our own script averages over energy, so counts and shares are approximate.", "A shell's centre is the mean energy of the middle 80% of its filled states, over all its element's atoms, and its marks are the means around their 10% and 90% points. Its count includes its share of the bonds, so a formally empty shell has one too.", "Energies are from the Fermi level, and states are counted down to −12 eV, or −17 for In 5s, In 5p, Ge 4s and Ge 4p. A shell may have gaps between its marks, so its centre is a mean and needn't be a level. Weight in a distant band can pull a mark far out, and the centre too.", "Densities of states are of both spins, and are converged to about 5%, except beside narrow peaks and in dips. Those at the Fermi level are averaged over about 0.1 eV, so beside a steep edge they take in its tail.", "The rest of the states lies in shells that aren't named, such as most elements' outer s, or in no orbital, as between the atoms. Most metals' empty p shells aren't projected on, so their neighbours' counts and shares take in part of that weight.", "The empty d shell of Sr is projected on for the shares, and not for the counts.", "The d shell of Sr is wide enough to take in part of the neighbours' states, so its weight at the Fermi level can be too high.", "These states are calculated without spin–orbit coupling, which would split In 5p."], "values": {"filled_shells": {"Pd 4d": {"electrons_per_atom": 9.5, "centre_eV": -2.8, "lower_mark_eV": -4.3, "upper_mark_eV": -1.5}, "In 5s": {"electrons_per_atom": 1.3, "centre_eV": -6.06, "lower_mark_eV": -7.0, "upper_mark_eV": -2.1}, "In 5p": {"electrons_per_atom": 2.3, "centre_eV": -2.5, "lower_mark_eV": -4.7, "upper_mark_eV": -0.5}, "Ge 4s": {"electrons_per_atom": 1.4, "centre_eV": -9.29, "lower_mark_eV": -9.9, "upper_mark_eV": -3.5}, "Ge 4p": {"electrons_per_atom": 2.9, "centre_eV": -3.4, "lower_mark_eV": -5.5, "upper_mark_eV": -0.6}}, "states_at_the_fermi_level_per_eV_per_atom": 0.31, "mean_states_per_eV_per_atom_in_ranges_from_the_fermi_level": {"−1.5 to 0 eV": 0.55, "−0.3 to 0 eV": 0.26, "0 to 0.3 eV": 0.39, "0 to 1.5 eV": 0.38}, "shares_at_the_fermi_level_percent": {"Pd 4d": 33, "Ge 4p": 15, "In 5p": 14, "Sr 4d": 10, "In 5s": 1, "Ge 4s": 1, "the rest": 25}, "states_at_the_fermi_level_per_eV_per_atom_of_its_element": {"Sr 4d": 0.16, "Pd 4d": 0.17, "In 5s": 0.039, "In 5p": 0.43, "Ge 4s": 0.038, "Ge 4p": 0.48}}, "structure": {"cell": {"a": 12.078, "b": 5.615, "c": 8.538, "beta": 131.12}, "sites": [["Sr", "4i", 0.2512, 0, 0.7878], ["Pd", "4i", 0.2516, 0, 0.3958], ["Pd", "8j", 0.0145, 0.2475, 0.2797], ["In", "2a", 0, 0, 0], ["Ge", "2d", 0, 0.5, 0.5]], "relaxed_in": "r²SCAN", "starting_structure": "a calculated one from the Alexandria database"}, "ground_state": {"method": "r²SCAN", "program": "our DFT code", "energy_above_hull_meV_per_atom": 79, "magnetic_order": "none"}, "notes_on_the_results": {"notes": ["Within 1.5 eV of the Fermi level the density of states, per eV and atom and averaged over about 0.1 eV, is highest (1.12) at the lower end of that range. Within 1.5 eV of the Fermi level it is lowest (0.24) at −0.20 eV."]}, "run_times": {"this_property": ["Our DFT code, r²SCAN single point with density of states, 2 runs (10 atoms, 8×8×8 k-mesh, 14×14×14 k-mesh for the density of states): 68 to 76 s each on 16 vCPUs (AMD EPYC).", "Of these, the runs added for the analysis of the shells (methods run: r²SCAN) used 18 vCPU-minutes.", "Of these, the runs added for the analysis of the Fermi level (methods run: r²SCAN) used 20 vCPU-minutes.", "A calculation may also rest on runs that weren't added for it."]}}